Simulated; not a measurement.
{"formula": "Hf3Zr3GeSb2", "space_group": "P-62m", "property": "electric field gradients and quadrupole couplings", "method": {"name": "r²SCAN", "program": "dft", "known_error": "In our tests on 74 crystals, 83 quadrupole couplings of various elements lay typically 10% from the measured ones, and within 25% four times in five, though small ones can be far off."}, "notes": ["The gradients are for atoms at rest. Vzz is the tensor's principal value of largest size. A coupling is the size of eQVzz/h, for the isotope's tabulated quadrupole moment Q (Stone, IAEA, INDC(NDS)-0833, 2021).", "Spin–orbit coupling is left out, which can move the gradients at and beside Hf and Sb. In our tests it moved some heavy elements' by next to nothing, and Bi's in Bi₂Se₃ by over half."], "caution": "Some of these results are doubtful; see the notes after them.", "values": {"sites": {"Hf": {"Vzz_1e21_V_per_m2": 4.0, "asymmetry": 0.04, "isotope": "177Hf", "quadrupole_coupling_size_MHz": 326, "highest_NQR_line_MHz": 69.9}, "Zr": {"Vzz_1e21_V_per_m2": -5.75, "asymmetry": 0.79, "isotope": "91Zr", "quadrupole_coupling_size_MHz": 24.5, "highest_NQR_line_MHz": 6.7}, "Ge": {"Vzz_1e21_V_per_m2": -6.5, "asymmetry": 0.0, "isotope": "73Ge", "quadrupole_coupling_size_MHz": 30.8, "highest_NQR_line_MHz": 5.14}, "Sb": {"Vzz_1e21_V_per_m2": 1.15, "asymmetry": 0.0, "Vzz_axis": "along c", "isotope": "121Sb", "quadrupole_coupling_size_MHz": 15.0, "highest_NQR_line_MHz": 4.51}}}, "structure": {"cell": {"a": 7.516, "c": 3.935}, "sites": [["Hf", "3f", 0.243, 0, 0], ["Zr", "3g", 0.6004, 0, 0.5], ["Ge", "1b", 0, 0, 0.5], ["Sb", "2c", "1/3", "2/3", 0]], "relaxed_in": "r²SCAN", "starting_structure": "a calculated one from the Open Quantum Materials Database"}, "ground_state": {"method": "r²SCAN", "program": "dft", "energy_above_hull_meV_per_atom": 0, "magnetic_order": "none"}, "notes_on_the_results": {"notes": ["By Löwdin's projections, Sb's p orbital along the axis of Vzz holds 1.24 electrons, and the two across it 1.25 each on average. These counts move charge from anions to cations, so they compare only between sites with like neighbours, and to about 0.03 electron. In our tests an imbalance of under 0.2 electron followed the gradient poorly.", "At Hf, Zr and Ge, a coarser mesh of k-points may change the gradient by up to a quarter, or by 0.04 × 10²¹ V/m² where it is small."]}, "run_times": {"this_property": ["r²SCAN single point with electric field gradients (9 atoms, 2,541 k-points): 32 s on 16 vCPUs (AMD EPYC).", "r²SCAN single point with electric field gradients (9 atoms, 1,296 k-points): 65 s on 4 vCPUs (AMD EPYC).", "r²SCAN single point (9 atoms, 637 k-points): 47 s on 4 vCPUs (AMD EPYC).", "Together these used 16 vCPU-minutes."]}}